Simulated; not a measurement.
{"formula": "SrF2", "space_group": "Fm-3m", "property": "the gap's shift by zero-point motion and by warming, and its slope", "method": {"name": "the gap with temperature, starting from the crystal as relaxed in r²SCAN", "program": "VASP 6.6.1; our DFT code; the learned potential PET-OMAD; the learned potential PET-MAD", "settings": {"functional": "r2SCAN"}, "run_in": "r²SCAN", "by_quantity": ["band gap: r²SCAN's gap plus its shift to 300 K, by r²SCAN's harmonic phonons, and in part a learned potential's expansion of a structure that it relaxed and DFT didn't", "slope of the gap with temperature, zero-point shift of the gap: r²SCAN's harmonic phonons, and in part a learned potential's expansion of a structure that it relaxed and DFT didn't"], "in_general": "Second-order perturbation theory (Allen, Heine and Cardona, non-adiabatic) shifts the ground state's band edges by PBEsol's or r²SCAN's harmonic phonons, corrected for long polar waves. Thermal expansion comes from a learned potential, which relaxes the crystal itself, and its effect from the ground state's method. Anharmonicity, spin–orbit coupling and excitons are omitted. PBE's zero-point shifts mostly lie within 25% of measured ones (Miglio and others, 2020), and slopes are usually too gentle. A run that names no functional takes r²SCAN where the tool allows that for the crystal, and otherwise PBEsol. In our tests on 15 crystals, r²SCAN's zero-point shifts were 40% over measured ones at the median. PBEsol's shifts are ABINIT's or Quantum ESPRESSO 7.5's, with our own pseudopotentials. r²SCAN's are VASP's, from displaced supercells. Our scripts join the sums and work out α, the expansion, supercells' force constants and, outside ABINIT, the longest waves."}, "caution": "Some of these results are doubtful; see the notes after them.", "values": {"zero-point_shift_of_the_gap_with_r²SCAN's_phonons_in_meV": -738, "shift_of_the_gap_at_300_K_from_the_static_crystal's_with_r²SCAN's_phonons_in_meV": -1100, "change_of_the_gap_with_temperature_near_300_K_with_r²SCAN's_phonons_in_meV/K": -2.055, "change_of_the_gap_with_temperature_near_300_K_at_a_fixed_lattice_with_r²SCAN's_phonons_in_meV/K": -1.73, "zero-point_shift_of_the_gap_at_a_fixed_lattice_with_r²SCAN's_phonons_in_meV": -683, "shift_of_the_gap_at_300_K_at_a_fixed_lattice_with_r²SCAN's_phonons_in_meV": -981, "band_gap_at_300_K_with_r²SCAN's_phonons_in_eV": 6.5, "Fröhlich_coupling_α_of_the_more_strongly_coupled_carrier_with_r²SCAN's_phonons": 9.5}, "structure": {"cell": {"a": 5.791}, "sites": [["Sr", "4a", 0, 0, 0], ["F", "8c", 0.25, 0.25, 0.25]], "relaxed_in": "r²SCAN", "starting_structure": "a measured one from the Crystallography Open Database"}, "notes_on_the_results": {"notes": ["The gap with temperature, by the non-adiabatic theory of Allen, Heine and Cardona in VASP, with r²SCAN's electrons and harmonic phonons in the ground state's own cell. Between the ground state's band edges this calculation has a gap of 7.61 eV.", "At a fixed lattice, zero-point motion moves the valence edge (at X) by +467 meV and the conduction edge (at Γ) by −217, and so the gap by −683. At 300 K these are +689, −292 and −981 meV.", "For comparison, the long-range field of polar phonons alone would bind a hole by 461 meV (α = 9.5, with ⟨√m⟩² = 3.4 electron masses), and an electron by 182 meV (α = 3.8, with ⟨√m⟩² = 0.53 electron masses). That is Fröhlich's αħω, with ε∞ = 2.2, ε₀ = 6.5 and a mean polar phonon of 48 meV. The Born charges and ε∞ are by perturbation theory in our DFT code, with r²SCAN.", "The phonons' mean energy is 27 meV. The atoms' root mean square displacements along one axis at 0 and 300 K are, in pm: F 6.3 and 10.0; Sr 3.9 and 8.2.", "The thermal expansion is by the quasi-harmonic approximation to first order, in the learned potential PET-OMAD, on a structure that the potential relaxed and DFT didn't. Put on the ground state's own cell, it changes the volume by +1.01% at 0 K and +2.20% at 300 K. In r²SCAN that moves the gap by −55 and −118 meV, with a slope of −0.324 meV/K near 300 K. A second learned potential, PET-MAD, gives its own expansion, likewise of a structure that it relaxed, by which the gap in r²SCAN moves by −49 and −101 meV, with a slope of −0.274 meV/K. Such potentials' expansions are typically 10 to 20% off measurement.", "In all, the gap lies −738 meV from the static crystal's at 0 K, and −1100 meV at 300 K. Near 300 K it changes by −2.055 meV/K: −1.730 by vibrations and −0.324 by expansion. With r²SCAN's static gap of 7.60 eV, that leaves 6.50 eV at 300 K.", "The phonons were calculated in one supercell, of 48 atoms and with one wave vector for its electrons, and interpolated to a mesh of 28×28×28, with a correction for longer polar waves. Halving that mesh moves the shifts at 0 and 300 K by 13 and 12 meV, and the slope by 0.00 meV/K. A hole couples so strongly that it may well trap itself, which this theory leaves out. The sum's broadening, of 20 meV, makes the polar phonons' part of the slope a tenth or two too steep."], "on_the_method": {"caveats": ["A hole couples so strongly that it may well trap itself, which this theory leaves out.", "A second learned potential, PET-MAD, gives its own expansion, likewise of a structure that it relaxed, by which the gap in r²SCAN moves by −49 and −101 meV, with a slope of −0.274 meV/K. Such potentials' expansions are typically 10 to 20% off measurement."]}}, "run_times": {"this_calculation": ["Our DFT code, r²SCAN single point, 8 runs (3 atoms): from 1 s (6×6×6 k-mesh) to 4 s (9×9×9 k-mesh) on 4 vCPUs (Intel Xeon), summing to 15 s.", "Our DFT code, r²SCAN DFPT permittivity and Born charges with their ground state (3 atoms, 6×6×6 k-mesh): 5 s on 4 vCPUs (Intel Xeon).", "The learned potential PET-OMAD, relaxation, and quasi-harmonic phonons in supercells (3-atom unit cell): 27 s on 4 vCPUs (AMD EPYC).", "Our DFT code, r²SCAN single point with band energies, 10 runs (3 atoms, 6×6×6 k-mesh): from 1 s to 5 s (both of those: bands at 33 k-points) on 4 vCPUs (Intel Xeon), summing to 25 s.", "The learned potential PET-MAD, relaxation, and quasi-harmonic phonons in supercells (3-atom unit cell): 36 s on 4 vCPUs (AMD EPYC)."]}}